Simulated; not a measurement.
{"formula": "Ga2GeSe", "space_group": "I-42d", "property": "point defect", "of": {"defect": "Mg on Ga's site"}, "method": {"name": "r²SCAN supercell at one k-point, searched from several starting structures in PBEsol, corrected for its size, and set against HSE06's band edges", "program": "VASP 6.6.1, with our DFT code for the band edges and the permittivity, and pydefect 0.10.1 for the correction", "known_error": "Twenty-four acceptors' levels were 0.26 eV from measured ones on average, and mostly too deep; formation energies were 0.5 eV off for Schottky and Frenkel pairs, nearly all in halides, and a like calculation of neutral oxygen vacancies was 0.8 eV off."}, "notes": ["Charges from +1 to −1 were calculated, in a supercell of 48 atoms whose images lie 10.7 Å apart. There, at one mean-value k-point, away from Γ, VASP relaxed seven defect structures with PBEsol, and then, with r²SCAN, the best at each charge that the defect held. A relaxation stops, often at its first step in the second functional, once it is predicted to gain under 4 meV more in the first or 8 meV in the second, and that gain is counted. One that runs out of steps may have up to 50 meV left. The size correction (after Kumagai and Oba) uses a static permittivity of 15.5 to 16.4 by axis.", "Only the nearest neighbours are listed, so longer bonds may be left out."], "caution": "Some of these results are doubtful; see the notes after them.", "structure": {"cell": {"a": 5.728, "c": 11.579}, "sites": [["Ga", "8d", 0.2283, 0.25, 0.125], ["Ge", "4a", 0, 0, 0], ["Se", "4b", 0, 0, 0.5]], "relaxed_in": "r²SCAN", "starting_structure": "a calculated one from the Alexandria database"}, "values": {"host_band_gap_eV": 1.2, "stable_charges": [0, -1], "transition_levels": [{"charges": "0/-1", "above_valence_band_eV": 0.29, "below_conduction_band_eV": 0.91}], "formation_energy_with_fermi_level_at_valence_band_top_eV": {"0": 1.89, "-1": 2.18}, "formation_energy_with_fermi_level_in_mid_gap_eV": 1.58, "growth_for_these_energies": {"favours_the_defect": "most", "chemical_potentials_from_elements_at_0_K_eV": {"Mg": -1.53, "Ga": 0.0}, "in_equilibrium_with": ["elemental Ga", "elemental Ge", "solid MgSe from the Materials Project"]}, "unpaired_electrons": {"0": 1, "-1": 0}}, "ground_state": {"method": "r²SCAN", "program": "our DFT code", "energy_above_hull_meV_per_atom": 0, "magnetic_order": "none"}, "notes_on_the_results": {"notes": ["Aligned by the mean electrostatic potential, HSE06's valence-band top lies 0.15 eV below r²SCAN's, and its conduction-band bottom 0.22 eV above r²SCAN's, whose gap is 0.83 eV with the supercell's settings. Unless it is said below, a deep level stays put while those edges move, so its depth changes by that edge's shift.", "At a charge of 0 the hole has a wide orbital made of the band's own states, so that hole's energy is counted from the valence-band top, and moves with it from r²SCAN to HSE06.", "At a charge of −1, it has 2 Ge at 2.55 Å and 2 Se at 2.57 Å, where Ga had 2 Ge at 2.42 Å and 2 Se at 2.56 Å, and lies 0.3 Å off the site. At a charge of 0, with one unpaired electron and 46% of the atoms' spin on two Ge, it has 2 Se at 2.57 Å and 2 Ge at 2.57 to 2.65 Å, where Ga had 2 Ge at 2.42 Å and 2 Se at 2.56 Å, and lies 0.3 Å off the site.", "The following capture's numbers are only for information, and aren't settled, since a carrier has a wide orbital, which so small a cell confines. At a charge of 0 the defect can capture an electron from the conduction-band bottom, which frees 0.91 eV. The atoms then move, by 2.4 amu^½ Å in mass-weighted distance, and give 0.19 eV to phonons, so the emission peaks at 0.73 eV. Of that relaxation, 0.03 eV is the correction for the cell's size, mostly for the ions' polarisation beyond it. The motion and its forces are only those within the cell. By the forces that set off that motion, the phonons' mean energy is 25 meV, and so the Huang–Rhys factor is 7.4. That makes the band 0.16 eV wide at half its height in the cold, and 0.24 eV at 300 K. The two states' parabolas cross 0.71 eV up, which is the classical barrier to capture without light. Any error in HSE06's gap passes into these energies.", "With the Fermi level at the valence-band top, the formation energy is 1.98 eV at a charge of +1. By these runs that charge is never stable, and in a larger cell the defect may not keep it.", "The remaining notes are on the crystal's structure and ground state.", "At its size, the gap in r²SCAN is typically 20 to 40% too narrow, by our tests, and can be under half the real one."]}, "run_times": {"this_property": ["Our DFT code, r²SCAN single point (8 atoms, 75 k-points): 15 s on 4 vCPUs (Intel Xeon).", "Our DFT code, HSE06 single point with band energies (8 atoms, 75 k-points, bands at 1 k-point): 26 s on 16 vCPUs (AMD EPYC).", "Our DFT code, r²SCAN single point with band energies (8 atoms, 5×5×5 k-mesh, bands at 4 k-points): 10 s on 4 vCPUs (AMD EPYC).", "Our DFT code, r²SCAN DFPT Γ-point phonons, permittivity and Born charges with their ground state (8 atoms, 147 k-points, further k-points of its own for the field's response): 79 s on 16 vCPUs (AMD EPYC).", "pydefect, finite-size charge corrections, 8 runs: 2 to 3 s each on 4 vCPUs, summing to 22 s.", "Its runs, timed or not, include those on the perfect crystal, and any on an element, but not those behind its hull of competing phases."]}}